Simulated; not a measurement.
{"formula": "BiSbTeSe2", "space_group": "R3m", "property": "the electronic and static permittivities, Born charges and optical vibrations at Γ", "method": {"name": "the dielectric response, starting from the crystal as relaxed in PBEsol", "program": "our DFT code", "run_in": "PBEsol", "as_run": ["Our DFT code calculated the response to a field and the vibrations at Γ by perturbation theory in PBEsol, for the relaxed crystal. The k-mesh may be coarse for the vibrations. It wasn't refined further, since a small error in their forces would change the static permittivity by under 4%."], "by_quantity": ["birefringence: PBEsol, of the electrons alone, at long wavelengths; in size", "refractive index: PBEsol, of the electrons alone, at long wavelengths"], "in_general": "Perturbation theory gives the electronic permittivity and, except in most magnets, the Born charges. Where it can't take the ground state's functional, another stands in. Harmonic vibrations give the ions' part. Against measurements, r²SCAN's electronic permittivity was typically 5% off (HSE06's 2%), at worst 31% high or 66% low, and the top frequency 3%. Across 120 crystals, r²SCAN's static permittivity was typically 4% off below 20, and 21% above. Our DFT code gives the electrons' response and force constants. A repeat uses VASP. Our own scripts take slopes where runs give only forces or Berry phases, impose symmetry and sum rules, find the modes, and apply Gonze and Lee's formulas.", "caveats": ["The real crystal has Bi and Sb mixed on one site, and Te and Se on another. This is an ordered model of it, with one element in each plane."]}, "caution": "Some of these results are doubtful; see the notes after them.", "values": {"electronic_permittivity": 31.22, "static_permittivity": 79.4, "refractive_index": 5.587, "birefringence": 0.984, "lowest_optical_vibration_at_Γ_in_cm⁻¹": 43, "highest_vibration_at_Γ_without_the_longitudinal_shift_in_cm⁻¹": 181, "highest_vibration_at_Γ_with_the_longitudinal_shift_in_cm⁻¹": 183}, "structure": {"cell": {"a": 4.157, "c": 29.015}, "sites": [["Bi", "3a", 0, 0, 0], ["Sb", "3a", 0, 0, 0.2064], ["Te", "3a", 0, 0, 0.8131], ["Se", "3a", 0, 0, 0.3874], ["Se", "3a", 0, 0, 0.6024]], "relaxed_in": "PBEsol", "starting_structure": "a calculated one, made by putting other elements into a structure from the Materials Project or the Crystallography Open Database and relaxing it with the learned potential PET-OMat"}, "notes_on_the_results": {"notes": ["Our DFT code calculated the response to a field and the vibrations at Γ by perturbation theory in PBEsol, for the relaxed crystal. The k-mesh may be coarse for the vibrations. It wasn't refined further, since a small error in their forces would change the static permittivity by under 4%.", "Electronic permittivity ε∞, with the ions held: 34.77 in the plane of a and b and 24.13 along c, with a mean of 31.22. Well below the gap and above the vibrations, the mean gives a refractive index of 5.587, and the birefringence is 0.984, with the lower index for a field along c. In PBEsol, whose gaps are usually too narrow, the least direct gap is only 0.37 eV, and spin–orbit coupling is left out, so the index and the figures that follow from it may be far off.", "Born charges in e, as means over directions: Bi +6.24 (principal values +3.49, +7.62 and +7.62), Sb +5.19 (principal values +2.95, +6.31 and +6.31), Te −2.02 (principal values −2.95, −2.95 and −0.17), Se1 −4.05 (principal values −5.14, −5.14 and −1.89), Se2 −5.36 (principal values −5.85, −5.85 and −4.39). For a shift and a field along c they are +3.49, +2.95, −0.17, −1.89 and −4.39.", "Static permittivity, with the ions free and the cell held: 103 in the plane of a and b and 31.7 along c, with a mean of 79.4. Of the 48.2 that the ions add to the mean, 45.6 comes from the vibration at 84 cm⁻¹ (kinetic energy 56% Se, 23% Sb and 18% Bi). The lowest vibration that adds 0.1 or more is at 69 cm⁻¹ (35% Te, 27% Bi, 22% Sb and 17% Se), and adds 0.31. The polar vibrations' mean frequency, weighted by what each adds and taken over inverse squares, is 86 cm⁻¹.", "Optical vibrations at Γ, without the longitudinal shift, in cm⁻¹: 43* (×2), 69*, 84* (×2), 122* (×2), 132* (×2), 137*, 158*, 181*. Those marked * are infrared-active. The lowest one's kinetic energy is 41% Bi, 28% Sb and 24% Te, and the highest one's 53% Sb, 32% Te and 11% Se. With the field that a long polar wave brings, the highest frequency in any direction is 183 cm⁻¹, and that vibration's kinetic energy is 58% Sb and 32% Te."], "on_the_method": {"caveats": ["In PBEsol, whose gaps are usually too narrow, the least direct gap is only 0.37 eV, and spin–orbit coupling is left out, so the index and the figures that follow from it may be far off."]}}, "run_times": {"this_calculation": ["Our DFT code, PBEsol DFPT Γ-point phonons, permittivity and Born charges with their ground state (5 atoms, 338 k-points, 3,136-point k-mesh for the density and further k-points of its own for the field's response): 2.2 min on 16 vCPUs (AMD EPYC)."]}}